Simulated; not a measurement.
{"formula": "Cu3InTe4", "space_group": "P-4m2", "property": "relaxed structure and formation energy", "method": {"name": "r²SCAN+rVV10", "program": "dft", "known_error": "On compounds with a large volume per atom in our tests, it missed measured formation enthalpies by 0.06 eV per atom and volumes by 1.7% on average. Its competing phases and elements may have used any of our builds. Put on one zero, their energies agreed within 0.13 meV per atom in nine of ten, but about one magnetic run in fifty ended in another state."}, "notes": ["A learned potential took the relaxation's first steps, and DFT finished it. No distortion of lower symmetry was looked for, except any that an order of spins or orbitals brings, so the crystal may be unstable against one.", "The values with spin–orbit coupling rest on a further run, with no atom moved. All the others leave it out.", "The hull is built from a list of measured and predicted phases of these elements, in the same method. Most of those were relaxed by a learned potential and then loosely by DFT, which in a few left the potential's cell as it was.", "In our tests the cohesive energies of 22 transition metals missed by 0.4 eV per atom on average, and a compound carries its elements' errors in proportion.", "The states at the Fermi level are averaged over about 0.1 eV.", "A label such as Cu1 counts that element's sites, in the structure's order.", "The formation energy is relative to fcc Cu, fcc In and trigonal Te.", "Our list of phases has no other structure of this formula, so none was compared."], "values": {"formation_energy_eV_per_atom": -0.165, "energy_above_hull_meV_per_atom": 36, "cohesive_energy_eV_per_atom": 3.3, "band_gap_eV": 0.0, "states_at_fermi_level_per_eV_per_atom": 0.44, "unenhanced_sommerfeld_coefficient_mJ_per_K2_per_mol_of_atoms": 1.04, "density_g_per_cm3": 6.26, "volume_Å3_per_atom": 27.04, "magnetic_order": "none", "formation_energy_with_spin_orbit_eV_per_atom": -0.162, "band_gap_with_spin_orbit_eV": 0.0, "states_at_fermi_level_with_spin_orbit_per_eV_per_atom": 0.45, "dimensions_of_bonding": 3, "is_polar": false, "nearest_neighbours_Å": {"Cu–Te": 2.53, "In–Te": 2.8}, "neighbours": {"Cu1": "4 Te at 2.53 Å [CuTe₄ tetrahedron, angles 107 to 115°]", "Cu2": "4 Te at 2.55 Å [CuTe₄ tetrahedron, angles 107 to 114°]", "In": "4 Te at 2.80 Å [InTe₄ tetrahedron, angles 99 to 115°]", "Te1": "4 Cu (2 at 2.53 and 2 at 2.55 Å)", "Te2": "2 Cu at 2.55 Å and 2 In at 2.80 Å"}, "lowest_mixture_of_other_formulas": [{"formula": "CuTe", "space_group": "Pmmn", "share_of_atoms": 0.5, "formation_energy_eV_per_atom": -0.069, "structure_is_from": "the Materials Project"}, {"formula": "CuInTe2", "space_group": "I-42d", "share_of_atoms": 0.5, "formation_energy_eV_per_atom": -0.333, "structure_is_from": "the Materials Project"}], "energy_above_that_mixture_meV_per_atom": 36}, "structure": {"cell": {"a": 4.262, "c": 11.912}, "sites": [["Cu", "1a", 0, 0, 0], ["Cu", "2f", 0.5, 0.5, 0.2309], ["In", "1d", 0, 0, 0.5], ["Te", "2g", 0, 0.5, 0.114], ["Te", "2g", 0, 0.5, 0.6521]], "relaxed_in": "r²SCAN+rVV10", "before_relaxation": {"source": "a calculated one from the Alexandria database", "space_group": "P-4m2", "cell": {"a": 4.32, "c": 12.137}, "sites": [["Cu", "1a", 0, 0, 0], ["Cu", "2f", 0.5, 0.5, 0.2314], ["In", "1d", 0, 0, 0.5], ["Te", "2g", 0, 0.5, 0.1147], ["Te", "2g", 0, 0.5, 0.6522]]}}, "notes_on_the_results": {"notes": ["Through its 4 Te, Cu1 shares corners with 12 Cu (Cu–Te–Cu 107 to 115°). Through its 4 Te, Cu2 shares corners with 8 Cu (Cu–Te–Cu 107 to 114°) and 4 In. Through its 4 Te, In shares corners with 8 Cu and 4 In (In–Te–In 99°).", "The relaxed crystal is itself among the listed phases, one from Alexandria.", "No lower state came from starting with parallel or opposed spins."]}, "run_times": {"relaxation_and_ground_state": ["The learned potential PET-MAD, first guess at the structure, which DFT may not use (8 atoms): 12 s on 4 vCPUs (Intel Xeon).", "r²SCAN+rVV10 single point, 9 runs: from 7 s (8 atoms, 144 k-points, light settings) to 70 s (16 atoms, 72 k-points, spin-polarised, light settings) on 4 vCPUs, summing to 5.4 min.", "r²SCAN+rVV10 single point, 2 runs (8 atoms): 10 s (144 k-points, spin-polarised, light settings) and 10 s (384 k-points) on 16 vCPUs (AMD EPYC).", "r²SCAN+rVV10 relaxation (8 atoms, 243 k-points, 5 steps): 34 s on 4 vCPUs (Intel Xeon 6975P-C).", "r²SCAN+rVV10 single point with band energies (8 atoms, 196 k-points, bands at 121 k-points): 48 s on 4 vCPUs (Intel Xeon Platinum 8259CL).", "r²SCAN+rVV10 single point with density of states (8 atoms, 147 k-points, 1,176-point k-mesh for the density of states): 18 s on 4 vCPUs (AMD EPYC 9R45).", "r²SCAN+rVV10+SOC single point with density of states (8 atoms, 147 k-points, 1,176-point k-mesh for the density of states): 4 s on one H100 GPU.", "Together these used 35 vCPU-minutes and 4 s of an H100."]}}